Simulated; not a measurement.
{"property": "core-level binding energies and their shifts (XPS)", "surface": "bare amorphous Al₂O₃", "species": "AlMe3 (trimethylaluminium), adsorbed whole. Its Al is bonded to 1 O of the surface; 1 of its C is bonded to 1 Al of the surface.", "structure_from": "r²SCAN+rVV10 in our DFT code relaxed it, after a search with a learned potential. It's the lowest structure found in which the adsorbate stays whole, but the search also met a lower product of a reaction. In that functional it lies at -2.61 eV from the clean slab and the free adsorbate.", "series": ["Core levels after adsorption of the methylaluminium chlorides on bare amorphous Al₂O₃, changing the number of Cl", "Core levels after adsorption of compounds of Al on bare amorphous Al₂O₃, changing the ligands", "Core levels after adsorption of the compounds MMe3 on bare amorphous Al₂O₃, changing the central atom M", "Core levels after adsorption of AlMe3 on bare Al₂O₃, changing its form and face", "Core levels after adsorption of AlMe3 on amorphous Al₂O₃, changing how the surface is ended"], "slab": "The slab was cut from a glass that the learned potential PET-MAD-S 1.6 quenched from the melt, and that r²SCAN+rVV10 relaxed to zero stress. Its lower part is held, and carries three split water molecules. That potential placed the water, and annealed the slab, and r²SCAN+rVV10 then chose among several forms. Here its cell has 37 Al, 57 O, 15 H and 3 C in all, on 1.11 nm², which makes 0.90 of the added species per nm². This is one patch of 1.1 nm² of one glass, whose sites differ from each other and from other patches'.", "definition": "A binding energy is the energy that takes one electron out of that atom's core shell, with the other electrons relaxed and the nuclei held, as in the main line of an X-ray photoelectron spectrum (XPS). It counts from the clean face's vacuum level, with the substrate's own lines held where they are on the clean face, as spectra are aligned in practice. A measured spectrum counts from the sample's Fermi level, and so lies several eV lower, so it's the distances between the lines here, the substrate's included, that compare with one. A shift is this line less the other, so that a positive one is a higher binding energy. Its initial-state part is the change in the depth of the shell's Kohn–Sham level without a hole, and its final-state part is the rest, which is negative where the hole is better screened. Satellites, multiplets and vibrations are left out.", "method": "Plane-wave PAW DFT in VASP 6.6.1, in r²SCAN, HSE06 and PBEsol, all on that one structure, with a cutoff of 450 eV, real-space projectors, Gaussian smearing of 0.05 eV, the Γ point, and the Coulomb kernel cut off across the vacuum. The PAW files are Al_GW, O, H and C. Each energy is the difference of two self-consistent total energies, with and without the hole (ΔSCF). The hole is spherical and has no spin, and the rest of the core is frozen. The runs have no spin. The electron leaves the slab. Our own classical correction turns the thin slab, with a hole in every cell, into a thick solid with one hole. It treats the hole as a charge in a layered dielectric (after Komsa and Pasquarello, Phys. Rev. Lett. 110, 095505, 2013), whose permittivity is the slab's own answer to a field in r²SCAN. With a hole the bands' fillings are held, with few or no empty bands, so VASP's warnings of too few bands and of their order are expected. The energy is minimised until a step gains under 3 meV, or for at most 16 steps (twice, if those still gain over 30), in PBEsol from the ground state's orbitals, and then in each other functional from the last one's. That aims at the state which grows out of the ground state, though where the hole pulls an empty level down, electrons can drift into it. Charges are Bader's, from critic2, and count the hole's own. They're only a rough guide to a shift, since a hole makes its atom's basin swell, and the border between two atoms of one element moves easily. So a species' gain of Bader electrons overstates what the hole draws from the slab, most of all where its atom is bonded to the surface. A bond here is a distance within about 0.4 Å of the sum of two covalent radii.", "scale": "The calculation gives only differences, so each functional is made to match one measured line of each element, which no shift depends on: Al 2p3/2 at 72.7 eV from the Fermi level in aluminium (as given by Preobrajenski et al., 2021), with HSE06 made to match r²SCAN on AlCl3 gas instead; C 1s at 290.84 eV in CH4 gas (as given by Wang and Chong, 2025); O 1s at 539.9 eV in H2O gas (as given by Ozaki et al., 2016). ", "known_errors": "Our lab check was on OH, water and small molecules on oxides, half of them on TiO₂. r²SCAN missed 14 measured shifts between two lines of one element in one sample by 0.30 eV on average, or 11% of their mean size (HSE06 by 0.31 eV and PBEsol by 0.29 eV), and by 1.1 at most, and had the right sign in 14 of the 14 of 0.2 eV or more. It missed 4 distances between lines of unlike elements by 0.34 eV on average, or 0.16% (HSE06 by 0.26 eV and PBEsol by 0.53 eV), and by 0.5 at most. That met our own marks. It had no case like this one, with such a species on this sort of substrate, so these values' errors may be larger. The scale of Al is set in a metallic crystal, and carries over to other materials less well. On such scales r²SCAN's binding energies of gases were off from measurements by -0.1 to +0.1 eV for Sn, -1.2 to -0.3 eV for Ti, -1.1 to -0.3 eV for Cr, +0.3 to +0.4 eV for Fe and +0.2 to +0.9 eV for Co (at most 0.3%), and no other element was tested. A distance between such a line and another element's has that error too, and shifts between like compounds should be surer. On the molecules by which we chose the PAW files, r²SCAN's shifts differed on average from those of all-electron PySCF, whose whole core relaxes, by 0.15 eV for Al (6%; 6 molecules; 0.09 eV in the final-state part alone), 0.05 eV for C (1%; 10 molecules; 0.03 eV in the final-state part alone) and 0.03 eV for O (2%; 8 molecules; 0.05 eV in the final-state part alone). In tests on a few insulators and semiconductors, a line moved by 0.03 eV on average and 0.16 at most with the holes twice as far apart, at the same coverage (21 holes, in PBEsol); by 0.03 eV on average and 0.10 at most with a thicker slab (9 holes, in PBEsol); by 0.01 eV on average and 0.08 at most with a finer k-mesh (15 holes, in PBEsol); by 0.03 eV on average and 0.13 at most with a cutoff of 600 eV and exact projectors (9 holes, in r²SCAN). Between our thin slabs of one compound, the distance of the substrate's own lines from each other varies by up to about 0.4 eV (0.7 in SrTiO₃). No shift of a surface species from a free molecule was checked against measurements, and such a one also has the error of the face's vacuum level. The lines are for this coverage, and include the field of the species in the other cells. In three PBEsol tests outside metals, a quarter of the coverage moved a line by 0.14 to 0.37 eV, or 14 to 27% of the species' change to the vacuum level. A line also depends on its structure: bonds 0.02 Å shorter moved one molecule's Hf 4f by 0.22 eV.", "substrate": {"about": "Its own lines are of a hole on one atom near the clean slab's middle, which is only 4 Å under its outermost atoms, moved by their initial-state shifts to the mean of that element's atoms there.", "binding_energy_eV": {"Al 2p3/2": {"r²SCAN": 80.01, "HSE06": 79.96, "PBEsol": 79.77}, "O 1s": {"r²SCAN": 536.87, "HSE06": 536.83, "PBEsol": 536.89}}, "standard_deviation_of_those_atoms'_levels_in_r²SCAN_eV": {"Al": 0.31, "O": 0.49}, "electronic_permittivity_in_the_slab's_middle_in_r²SCAN": 2.8, "change_of_the_vacuum_level_from_the_clean_face's_in_r²SCAN_eV": -0.33}, "lines": [{"line": "Al 2p3/2", "atom": "Al1", "which_is": "Al in AlMe3, bonded to 3 C, and to O of the surface", "atoms_like_it_with_itself": 1, "bond_lengths_ang": {"C": [1.95, 1.96, 2.26], "surface O": [1.8]}, "height_over_the_clean_face's_outermost_heavy_atom_ang": 1.8, "binding_energy_eV": {"r²SCAN": 79.01, "HSE06": 78.98, "PBEsol": 78.88}, "shifts": [{"from": "the substrate's own line", "eV": {"r²SCAN": -1.0, "HSE06": -0.99, "PBEsol": -0.89}, "initial-state_part_in_r²SCAN_eV": -1.16, "final-state_part_in_r²SCAN_eV": 0.16}, {"from": "free AlMe3's Al bonded to 3 C", "eV": {"r²SCAN": -0.33, "HSE06": -0.32, "PBEsol": -0.43}, "initial-state_part_in_r²SCAN_eV": 0.57, "final-state_part_in_r²SCAN_eV": -0.9}], "in_r²SCAN": {"bader_charge_without_and_with_the_hole_e": [2.33, 2.44], "species'_gain_of_bader_electrons_with_the_hole": 0.16, "correction_for_the_hole's_images_already_included_eV": 3.13}}, {"line": "C 1s", "atom": "C2", "which_is": "C in AlMe3, bonded to 3 H and Al, and to Al of the surface", "atoms_like_it_with_itself": 1, "bond_lengths_ang": {"H": [1.09, 1.1, 1.1], "Al": [2.26], "surface Al": [2.05]}, "height_over_the_clean_face's_outermost_heavy_atom_ang": 1.8, "binding_energy_eV": {"r²SCAN": 289.93, "HSE06": 289.97, "PBEsol": 289.96}, "shifts": [{"from": "free AlMe3's C bonded to 3 H and Al", "eV": {"r²SCAN": 0.48, "HSE06": 0.49, "PBEsol": 0.42}, "initial-state_part_in_r²SCAN_eV": 1.36, "final-state_part_in_r²SCAN_eV": -0.88}], "in_r²SCAN": {"bader_charge_without_and_with_the_hole_e": [-0.87, -1.43], "species'_gain_of_bader_electrons_with_the_hole": 0.13, "correction_for_the_hole's_images_already_included_eV": 3.1}}, {"line": "C 1s", "atom": "C3", "which_is": "C in AlMe3, bonded to 3 H and Al", "atoms_like_it_with_itself": 2, "bond_lengths_ang": {"H": [1.09, 1.09, 1.1], "Al": [1.95]}, "height_over_the_clean_face's_outermost_heavy_atom_ang": 2.5, "binding_energy_eV": {"r²SCAN": 288.96, "HSE06": 289.01, "PBEsol": 289.03}, "shifts": [{"from": "free AlMe3's C bonded to 3 H and Al", "eV": {"r²SCAN": -0.49, "HSE06": -0.47, "PBEsol": -0.52}, "initial-state_part_in_r²SCAN_eV": 0.18, "final-state_part_in_r²SCAN_eV": -0.67}], "in_r²SCAN": {"bader_charge_without_and_with_the_hole_e": [-0.76, -1.37], "species'_gain_of_bader_electrons_with_the_hole": 0.06, "range_of_the_like_atoms'_initial-state_shifts_from_this_one_eV": [0.0, 0.17], "correction_for_the_hole's_images_already_included_eV": 3.21}}, {"line": "O 1s", "atom": "O4", "which_is": "surface O bonded to 2 Al, and to Al of the species", "atoms_like_it_with_itself": 1, "bond_lengths_ang": {"Al": [1.78, 1.83], "species Al": [1.8]}, "height_over_the_clean_face's_outermost_heavy_atom_ang": 0.0, "binding_energy_eV": {"r²SCAN": 536.75, "HSE06": 536.7, "PBEsol": 536.79}, "shifts": [{"from": "the substrate's own line", "eV": {"r²SCAN": -0.12, "HSE06": -0.12, "PBEsol": -0.1}, "initial-state_part_in_r²SCAN_eV": -0.23, "final-state_part_in_r²SCAN_eV": 0.11}], "in_r²SCAN": {"bader_charge_without_and_with_the_hole_e": [-1.68, -0.95], "correction_for_the_hole's_images_already_included_eV": 2.91}}, {"line": "Al 2p3/2", "atom": "Al5", "which_is": "surface Al bonded to 3 O, and to C of the species", "atoms_like_it_with_itself": 1, "bond_lengths_ang": {"O": [1.7, 1.78, 1.79], "species C": [2.05]}, "height_over_the_clean_face's_outermost_heavy_atom_ang": -0.1, "binding_energy_eV": {"r²SCAN": 79.52, "HSE06": 79.48, "PBEsol": 79.35}, "shifts": [{"from": "the substrate's own line", "eV": {"r²SCAN": -0.49, "HSE06": -0.49, "PBEsol": -0.42}, "initial-state_part_in_r²SCAN_eV": -0.63, "final-state_part_in_r²SCAN_eV": 0.14}], "in_r²SCAN": {"bader_charge_without_and_with_the_hole_e": [2.45, 2.83], "correction_for_the_hole's_images_already_included_eV": 2.89}}], "agreement_of_the_functionals": {"shifts_whose_sign_they_agree_on": 5, "shifts_whose_sign_they_disagree_on": 0, "other_shifts_within_0.1_eV_of_zero_in_one_or_more": 1, "their_mean_span": "0.07 eV, or 15% of the shifts' mean size"}, "clean_face's_top_atoms'_binding_energies_in_r²SCAN_eV": ["O bonded to 3 Al, 0.7 Å deep: 536.45", "O bonded to 3 Al, 1.3 Å deep: 537.56", "Al bonded to 4 O, 1.8 Å deep: 80.06", "O bonded to 2 Al, 1.2 Å deep: 535.84", "O bonded to 2 Al, 0.9 Å deep: 536.95", "Al bonded to 5 O, 0.9 Å deep: 79.80", "Al bonded to 5 O, 2.2 Å deep: 80.39", "Al bonded to 3 O, 0.5 Å deep: 79.98"], "structure": {"about": "In Å, with z along the outward normal. The atoms with lines are numbered, and the rest of the species and the slab's nearest atoms follow.", "cell_ang": [[10.363, 0.0, 0.0], [-0.074, 10.699, 0.0], [0.0, 0.0, 24.0]], "atoms": ["Al1 0.00 0.00 0.00", "C2 2.24 -0.36 0.04", "C3 -0.12 1.81 0.71", "O4 0.02 -0.08 -1.80", "Al5 1.80 -0.01 -1.93", "C -0.98 -1.53 0.72", "H -1.06 -1.51 1.81", "H -0.52 -2.49 0.45", "H -2.01 -1.56 0.35", "H -1.16 2.17 0.68", "H 0.48 2.52 0.14", "H 0.20 1.88 1.75", "H 1.77 -0.84 0.92", "H 2.99 -1.12 -0.21", "H 2.77 0.51 0.43", "O 2.75 1.28 -2.50", "O 2.34 -1.32 -3.03", "Al -1.04 -1.18 -2.81", "O -2.28 0.20 -3.03", "O -0.04 -2.63 -2.48", "O -0.19 -1.03 -4.39", "Al 1.17 -2.22 -4.00", "Al 4.02 -1.48 -3.50", "Al 4.30 1.51 -3.17", "O -0.18 2.18 -4.11", "Al -1.82 1.47 -4.07", "O -2.65 -2.22 -2.99", "O 1.74 0.46 -5.41", "O 5.15 -0.16 -2.99"]}, "run_times": ["the ground state of a slab in VASP, in PBEsol and then r²SCAN and then HSE06, with its answer to a field (112 atoms): 542 s on 16 vCPUs (AMD EPYC).", "a core hole of a slab in VASP, in PBEsol and then r²SCAN and then HSE06, 5 runs (112 atoms): 391 to 491 s each on 16 vCPUs (AMD EPYC)."]}